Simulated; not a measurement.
{"formula": "Ti10Ga3Sb3", "space_group": "P-62m", "property": "electric field gradients and quadrupole couplings", "method": {"name": "r²SCAN", "program": "dft", "known_error": "In our tests on 74 crystals, 83 quadrupole couplings of various elements lay typically 10% from the measured ones, and within 25% four times in five, though small ones can be far off."}, "notes": ["The gradients are for atoms at rest. Vzz is the tensor's principal value of largest size. A coupling is the size of eQVzz/h, for the isotope's tabulated quadrupole moment Q (Stone, IAEA, INDC(NDS)-0833, 2021). A site's number counts its element's sites in the structure's order.", "Spin–orbit coupling is left out, which can move the gradients at and beside Sb. In our tests it moved some heavy elements' by next to nothing, and Bi's in Bi₂Se₃ by over half."], "caution": "Some of these results are doubtful; see the notes after them.", "structure": {"cell": {"a": 7.812, "c": 5.31}, "sites": [["Ti", "3f", 0.2502, 0, 0], ["Ti", "3g", 0.7601, 0, 0.5], ["Ti", "4h", "1/3", "2/3", 0.2398], ["Ga", "3f", 0.6138, 0, 0], ["Sb", "3g", 0.3971, 0, 0.5]], "relaxed_in": "r²SCAN", "starting_structure": "a calculated one from the Materials Project"}, "values": {"sites": {"Ti1": {"Vzz_1e21_V_per_m2": -4.29, "asymmetry": 0.07, "isotope": "49Ti", "quadrupole_coupling_size_MHz": 25.6, "highest_NQR_line_MHz": 5.49}, "Ti2": {"Vzz_1e21_V_per_m2": -1.94, "asymmetry": 0.93, "isotope": "49Ti", "quadrupole_coupling_size_MHz": 11.6, "highest_NQR_line_MHz": 2.24}, "Ti3": {"Vzz_1e21_V_per_m2": -2.15, "asymmetry": 0.0, "isotope": "49Ti", "quadrupole_coupling_size_MHz": 12.8, "highest_NQR_line_MHz": 2.75}, "Ga": {"Vzz_1e21_V_per_m2": 6.58, "asymmetry": 0.77, "isotope": "69Ga", "quadrupole_coupling_size_MHz": 27.2, "highest_NQR_line_MHz": 14.9}, "Sb": {"Vzz_1e21_V_per_m2": 10.8, "asymmetry": 0.95, "Vzz_axis": "along c", "isotope": "121Sb", "quadrupole_coupling_size_MHz": 142, "highest_NQR_line_MHz": 37.8}}}, "ground_state": {"method": "r²SCAN", "program": "dft", "energy_above_hull_meV_per_atom": 48, "magnetic_order": "none"}, "notes_on_the_results": {"notes": ["By Löwdin's projections, Sb's p orbital along the axis of Vzz holds 1.19 electrons, and the two across it 1.29 each on average. These counts move charge from anions to cations, so they compare only between sites with like neighbours, and to about 0.03 electron. In our tests an imbalance of under 0.2 electron followed the gradient poorly.", "At Ti1, Ti2, Ti3 and Ga, a coarser mesh of k-points may change the gradient by up to a quarter, or by 0.04 × 10²¹ V/m² where it is small.", "Where the asymmetry is near 1, Vzz's sign and axis say little."]}, "run_times": {"this_property": ["r²SCAN single point with electric field gradients (16 atoms, 768 k-points): 24 s on 16 vCPUs (AMD EPYC).", "r²SCAN single point with electric field gradients (16 atoms, 490 k-points): 60 s on 4 vCPUs (AMD EPYC).", "r²SCAN single point (16 atoms, 490 k-points): 96 s on 4 vCPUs (AMD EPYC).", "Together these used 17 vCPU-minutes."]}}